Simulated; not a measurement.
{"formula": "La14ZnIn", "space_group": "P4/mmm", "property": "magnetic ground state among collinear orders", "method": {"name": "r²SCAN", "program": "dft", "known_error": "On metals with no moment on V to Ni or in an f shell in our tests, it told rightly whether a magnet has a net moment or is an antiferromagnet in 4 of 7, gave moments to 7 of 18 that have no magnetic order, and made weak magnets' moments several times too large. Its competing phases and elements may have used any of our builds. Put on one zero, their energies agreed within 0.13 meV per atom in nine of ten, but about one magnetic run in fifty ended in another state."}, "notes": ["The moments are spins alone, and a site's is that within a sphere whose radius is about 0.4 of its atom's shortest bond.", "A label such as La3 counts that element's sites, in the structure's order."], "caution": "Some of these results are doubtful; see the notes after them.", "values": {"magnetic_order": "antiferromagnetic", "kind_of_order_is_decided_in_this_method": true, "net_moment_μB_per_formula_unit": 0.0, "site_moments_μB": {"La3": [0.39, -0.39], "La5": [0.19, -0.19], "Zn": [0.1, -0.1], "In": [0.04, -0.04]}, "list_of_orders": [{"order": "another order (0.4 μB on only 1/5 of the La)", "energy_meV_per_magnetic_atom": -23}, {"order": "spins opposed in all of the La3–La3 pairs at 5.09 Å (0.3 μB on only 1/5 of the La)", "energy_meV_per_magnetic_atom": -14.8}, {"order": "no moments", "energy_meV_per_magnetic_atom": 0}]}, "structure": {"cell": {"a": 7.323, "c": 10.323}, "sites": [["La", "1a", 0, 0, 0], ["La", "1c", 0.5, 0.5, 0], ["La", "2e", 0, 0.5, 0.5], ["La", "2f", 0, 0.5, 0], ["La", "8r", 0.2463, 0.2463, 0.2598], ["Zn", "1b", 0, 0, 0.5], ["In", "1d", 0.5, 0.5, 0.5]], "relaxed_in": "r²SCAN", "starting_structure": "a calculated one from the Alexandria database"}, "ground_state": {"method": "r²SCAN", "program": "dft", "energy_above_hull_meV_per_atom": 46}, "notes_on_the_results": {"notes": ["By their coarse meshes of k-points, the list's energies can be several meV off.", "Spins are parallel out to 7.32 Å, and opposed in all of the La3–La3 pairs at 10.32 Å and in none at 10.36 Å. That leaves out the La atoms with smaller moments. The spins form alternating (001) layers, 10.3 Å apart. Only some starts reach its moments, and DFT often gives such a metal moments that the real one lacks, so this one's may not be real.", "This is the lowest state found from nine collinear starts. The list's distances and energies, per magnetic atom, are from rougher runs with fewer k-points, on the structure relaxed from parallel spins. The order that ends lowest has all of La3–La5 at 3.58 Å and none of La3–La3 at 5.09 Å opposed. With the two compared states relaxed and with the full k-points, this state lies 62 meV per magnetic atom below the state without moments. The atoms that count as magnetic here are 1/7 of the La.", "This order ends lower than any in the list, after a relaxation that strains the crystal by up to 2.2%."]}}